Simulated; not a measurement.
{"property": "core-level binding energies and their shifts (XPS)", "surface": "bare α-Al₂O₃(0001)", "species": "Si2H6 (disilane), after a reaction on the surface. It is split into H5Si2 (bonded to the surface's O) and H (bonded to the surface's Al). Within the adsorbate 1 Si–H bond opened.", "structure_from": "r²SCAN+rVV10 in our DFT code relaxed it, after a search with a learned potential. That search was for the whole adsorbate and met this product on the way, so other products may lie lower, and the barrier to it wasn't calculated. In that functional it lies at -1.44 eV from the clean slab and the free adsorbate.", "series": ["Core levels of the products of the adsorption of Si2H6 on bare oxides, changing the oxide", "Core levels of the products of the adsorption of Si2H6 on α-Al₂O₃(0001), changing how the surface is ended"], "slab": "The slab was cut from the bulk crystal, with 4 Al–O₃–Al layers, of which the lowest is held. Its back is bare and relaxed. Here its cell has 56 Al, 84 O, 2 Si and 6 H in all, on 1.37 nm², which makes 0.73 of the added species per nm².", "definition": "A binding energy is the energy that takes one electron out of that atom's core shell, with the other electrons relaxed and the nuclei held, as in the main line of an X-ray photoelectron spectrum (XPS). It counts from the clean face's vacuum level, with the substrate's own lines held where they are on the clean face, as spectra are aligned in practice. A measured spectrum counts from the sample's Fermi level, and so lies several eV lower, so it's the distances between the lines here, the substrate's included, that compare with one. A shift is this line less the other, so that a positive one is a higher binding energy. Its initial-state part is the change in the depth of the shell's Kohn–Sham level without a hole, and its final-state part is the rest, which is negative where the hole is better screened. Satellites, multiplets and vibrations are left out.", "method": "Plane-wave PAW DFT in VASP 6.6.1, in r²SCAN, HSE06 and PBEsol, all on that one structure, with a cutoff of 450 eV, real-space projectors, Gaussian smearing of 0.05 eV, the Γ point, and the Coulomb kernel cut off across the vacuum. The PAW files are Al_GW, O, Si_GW and H. Each energy is the difference of two self-consistent total energies, with and without the hole (ΔSCF). The hole is spherical and has no spin, and the rest of the core is frozen. The runs have no spin. The electron leaves the slab. Our own classical correction turns the thin slab, with a hole in every cell, into a thick solid with one hole. It treats the hole as a charge in a layered dielectric (after Komsa and Pasquarello, Phys. Rev. Lett. 110, 095505, 2013), whose permittivity is the slab's own answer to a field in r²SCAN. With a hole the bands' fillings are held, with few or no empty bands, so VASP's warnings of too few bands and of their order are expected. The energy is minimised until a step gains under 3 meV, or for at most 16 steps (twice, if those still gain over 30), in PBEsol from the ground state's orbitals, and then in each other functional from the last one's. That aims at the state which grows out of the ground state, though where the hole pulls an empty level down, electrons can drift into it. Charges are Bader's, from critic2, and count the hole's own. They're only a rough guide to a shift, since a hole makes its atom's basin swell, and the border between two atoms of one element moves easily. So a species' gain of Bader electrons overstates what the hole draws from the slab, most of all where its atom is bonded to the surface. A bond here is a distance within about 0.4 Å of the sum of two covalent radii. For H that is 0.3 Å, so a line's fragment may be named without an H that bridges to the surface.", "scale": "The calculation gives only differences, so each functional is made to match one measured line of each element, which no shift depends on: Si 2p3/2 at 107.1 eV in SiH4 gas (our estimate from the 107.3 eV that Ozaki et al., 2016 give for Si 2p, which we take for the doublet's centre); O 1s at 539.9 eV in H2O gas (as given by Ozaki et al., 2016); Al 2p3/2 at 72.7 eV from the Fermi level in aluminium (as given by Preobrajenski et al., 2021), with HSE06 made to match r²SCAN on AlCl3 gas instead. ", "known_errors": "Our lab check was on OH, water and small molecules on oxides, half of them on TiO₂. r²SCAN missed 14 measured shifts between two lines of one element in one sample by 0.30 eV on average, or 11% of their mean size (HSE06 by 0.31 eV and PBEsol by 0.29 eV), and by 1.1 at most, and had the right sign in 14 of the 14 of 0.2 eV or more. It missed 4 distances between lines of unlike elements by 0.34 eV on average, or 0.16% (HSE06 by 0.26 eV and PBEsol by 0.53 eV), and by 0.5 at most. That met our own marks. It had no case like this one, with such a species on this sort of substrate, so these values' errors may be larger. The scale of Al is set in a metallic crystal, and carries over to other materials less well. On such scales r²SCAN's binding energies of gases were off from measurements by -0.1 to +0.1 eV for Sn, -1.2 to -0.3 eV for Ti, -1.1 to -0.3 eV for Cr, +0.3 to +0.4 eV for Fe and +0.2 to +0.9 eV for Co (at most 0.3%), and no other element was tested. A distance between such a line and another element's has that error too, and shifts between like compounds should be surer. On the molecules by which we chose the PAW files, r²SCAN's shifts differed on average from those of all-electron PySCF, whose whole core relaxes, by 0.18 eV for Si (7%; 6 molecules; 0.11 eV in the final-state part alone), 0.03 eV for O (2%; 8 molecules; 0.05 eV in the final-state part alone) and 0.15 eV for Al (6%; 6 molecules; 0.09 eV in the final-state part alone). In tests on a few insulators and semiconductors, a line moved by 0.03 eV on average and 0.16 at most with the holes twice as far apart, at the same coverage (21 holes, in PBEsol); by 0.03 eV on average and 0.10 at most with a thicker slab (9 holes, in PBEsol); by 0.01 eV on average and 0.08 at most with a finer k-mesh (15 holes, in PBEsol); by 0.03 eV on average and 0.13 at most with a cutoff of 600 eV and exact projectors (9 holes, in r²SCAN). Between our thin slabs of one compound, the distance of the substrate's own lines from each other varies by up to about 0.4 eV (0.7 in SrTiO₃). No shift of a surface species from a free molecule was checked against measurements, and such a one also has the error of the face's vacuum level. The lines are for this coverage, and include the field of the species in the other cells. In three PBEsol tests outside metals, a quarter of the coverage moved a line by 0.14 to 0.37 eV, or 14 to 27% of the species' change to the vacuum level. A line also depends on its structure: bonds 0.02 Å shorter moved one molecule's Hf 4f by 0.22 eV.", "substrate": {"about": "Its own lines are of a hole on one atom near the clean slab's middle, which is only 3 Å under its outermost atoms, moved by their initial-state shifts to the mean of that element's atoms there.", "binding_energy_eV": {"Al 2p3/2": {"r²SCAN": 78.69, "HSE06": 78.57, "PBEsol": 78.47}, "O 1s": {"r²SCAN": 535.34, "HSE06": 535.24, "PBEsol": 535.46}}, "electronic_permittivity_in_the_slab's_middle_in_r²SCAN": 3.2, "change_of_the_vacuum_level_from_the_clean_face's_in_r²SCAN_eV": -0.13}, "lines": [{"line": "Si 2p3/2", "atom": "Si1", "which_is": "Si in H5Si2, bonded to 2 H and Si, and to O of the surface", "atoms_like_it_with_itself": 1, "bond_lengths_ang": {"H": [1.48, 1.58], "Si": [2.35], "surface O": [1.68]}, "height_over_the_clean_face's_outermost_heavy_atom_ang": 1.8, "binding_energy_eV": {"r²SCAN": 106.97, "HSE06": 107.05, "PBEsol": 106.89}, "shifts": [{"from": "free Si2H6's Si bonded to 3 H and Si", "eV": {"r²SCAN": 0.39, "HSE06": 0.46, "PBEsol": 0.27}, "initial-state_part_in_r²SCAN_eV": 1.62, "final-state_part_in_r²SCAN_eV": -1.23}], "in_r²SCAN": {"bader_charge_without_and_with_the_hole_e": [2.17, 1.29], "species'_gain_of_bader_electrons_with_the_hole": 0.44, "correction_for_the_hole's_images_already_included_eV": 2.42}}, {"line": "Si 2p3/2", "atom": "Si2", "which_is": "Si in H5Si2, bonded to 3 H and Si", "atoms_like_it_with_itself": 1, "bond_lengths_ang": {"H": [1.47, 1.49, 1.53], "Si": [2.35]}, "height_over_the_clean_face's_outermost_heavy_atom_ang": 2.6, "binding_energy_eV": {"r²SCAN": 106.23, "HSE06": 106.32, "PBEsol": 106.2}, "shifts": [{"from": "free Si2H6's Si bonded to 3 H and Si", "eV": {"r²SCAN": -0.35, "HSE06": -0.28, "PBEsol": -0.42}, "initial-state_part_in_r²SCAN_eV": 0.89, "final-state_part_in_r²SCAN_eV": -1.24}], "in_r²SCAN": {"bader_charge_without_and_with_the_hole_e": [1.91, 0.87], "species'_gain_of_bader_electrons_with_the_hole": 0.24, "correction_for_the_hole's_images_already_included_eV": 2.48}}, {"line": "O 1s", "atom": "O3", "which_is": "surface O bonded to 2 Al, and to Si of the species", "atoms_like_it_with_itself": 1, "bond_lengths_ang": {"Al": [1.89, 1.95], "species Si": [1.68]}, "height_over_the_clean_face's_outermost_heavy_atom_ang": 0.2, "binding_energy_eV": {"r²SCAN": 537.18, "HSE06": 537.09, "PBEsol": 537.22}, "shifts": [{"from": "the substrate's own line", "eV": {"r²SCAN": 1.84, "HSE06": 1.86, "PBEsol": 1.76}, "initial-state_part_in_r²SCAN_eV": 1.76, "final-state_part_in_r²SCAN_eV": 0.08}], "in_r²SCAN": {"bader_charge_without_and_with_the_hole_e": [-1.68, -0.98], "correction_for_the_hole's_images_already_included_eV": 2.28}}, {"line": "Al 2p3/2", "atom": "Al4", "which_is": "surface Al bonded to H and 3 O", "atoms_like_it_with_itself": 1, "bond_lengths_ang": {"H": [1.62], "O": [1.71, 1.71, 1.89]}, "height_over_the_clean_face's_outermost_heavy_atom_ang": 0.5, "binding_energy_eV": {"r²SCAN": 78.47, "HSE06": 78.4, "PBEsol": 78.36}, "shifts": [{"from": "the substrate's own line", "eV": {"r²SCAN": -0.22, "HSE06": -0.18, "PBEsol": -0.12}, "initial-state_part_in_r²SCAN_eV": -0.39, "final-state_part_in_r²SCAN_eV": 0.17}], "in_r²SCAN": {"bader_charge_without_and_with_the_hole_e": [2.43, 2.77], "correction_for_the_hole's_images_already_included_eV": 2.27}}], "agreement_of_the_functionals": {"shifts_whose_sign_they_agree_on": 4, "shifts_whose_sign_they_disagree_on": 0, "their_mean_span": "0.13 eV, or 19% of the shifts' mean size"}, "clean_face's_top_atoms'_binding_energies_in_r²SCAN_eV": ["Al bonded to 3 O, 0.0 Å deep: 79.04", "O bonded to 3 Al, 0.1 Å deep: 535.48", "Al bonded to 6 O, 1.0 Å deep: 78.19", "Al bonded to 6 O, 1.3 Å deep: 78.65"], "structure": {"about": "In Å, with z along the outward normal. The atoms with lines are numbered, and the rest of the species and the slab's nearest atoms follow.", "cell_ang": [[12.576, 0.0, 0.0], [-6.288, 10.891, 0.0], [0.0, 0.0, 21.0]], "atoms": ["Si1 0.00 0.00 0.00", "Si2 2.20 -0.04 0.82", "O3 -0.16 -0.60 -1.57", "Al4 0.22 -2.42 -1.26", "H -1.08 -0.38 0.93", "H -0.37 1.53 0.03", "H 3.14 1.03 0.26", "H 2.90 -1.32 0.62", "H 2.22 0.32 2.26", "H 0.31 -2.11 0.33", "O 1.73 -2.81 -1.96", "O -1.09 -3.30 -1.92", "Al -0.68 2.40 -1.57", "Al 3.76 0.88 -1.57", "Al -1.62 -0.17 -2.79", "Al 1.18 0.41 -3.22", "O 0.87 1.81 -2.02", "O -1.98 1.36 -1.94", "O 2.45 -0.18 -1.96", "O -2.73 -1.26 -1.89", "O 3.51 2.52 -1.94", "O -0.46 0.77 -4.04", "O -1.29 -1.59 -4.00", "O 0.82 -5.24 -1.90", "Al -0.70 -4.82 -2.78", "O 4.38 -2.13 -1.90", "O 1.48 -1.22 -4.07", "Al 2.86 -1.72 -2.79", "Al 1.98 -4.30 -3.06", "O 5.32 0.30 -1.90", "O 0.41 -3.88 -4.08", "O -0.96 4.04 -1.90", "Al -2.48 -2.76 -3.03"]}, "run_times": ["the ground state of a slab in VASP, in PBEsol and then r²SCAN and then HSE06, with its answer to a field (148 atoms): 1,782 s on 16 vCPUs (Intel Xeon).", "a core hole of a slab in VASP, in PBEsol and then r²SCAN and then HSE06, 4 runs (148 atoms): 968 to 1,407 s each on 16 vCPUs (AMD EPYC, Intel Xeon)."]}